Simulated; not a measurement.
{"material": "Hf₂Au on BeTe(001)", "family": "metallic compounds on III–V and II–VI semiconductors", "design": {"semiconductor": "BeTe", "face": "(001)", "contact": "Hf2Au"}, "name": "Hf₂Au on BeTe(001)", "semiconductor": "BeTe", "semiconductor_face": "(001)", "contact": "Hf2Au", "contact_structure": "relaxed from COD 1510176", "contact_space_group": "I4/mmm", "spin": "none, so any magnetic order is left out", "terminating_element": null, "segregated_element": null, "method": "Periodic cells of alternating semiconductor and contact, each with two interfaces and its own orientation of the contact, which takes the strain. The learned potential PET-MAD chose each cell's endings and arrangement. Our DFT code then relaxed all but the semiconductor's middle in r²SCAN (PAW, 480 eV). A barrier joins r²SCAN's Fermi level to the bulk's HSE06 band edges through the electrostatic potential in that middle, with spin–orbit coupling in the valence edge. It and the interface energy are means of the cell's two interfaces. The interface energy is against the bulk semiconductor and the strained contact, whose strain energy is the learned potential's, at the chemical potentials given, which are in the middle of any range that is left free, and against the pure element for any added atoms. That with no reservoir has each cell at the potentials that favour it least, of those that the two crystals allow. A relaxation has settled once its forces are under 0.12 eV/Å and the next step promises under 0.03 eV, or once they are under 0.35 eV/Å and two steps have gained under 0.03 eV.", "check_against_measurements": {"summary": "This method failed its comparison with measurements on such contacts. Against 47 published barriers of cleanly laid contacts on III–V crystals, nearly all pure metals and two on an antimony-covered face, it was 0.30 eV off (root mean square), and 0.19 eV too low on average. The difference between two contacts on one crystal was 0.22 eV off, which is worse than the 0.17 eV of predicting none, though the difference between two semiconductors under one metal did beat that. These compounds, the ordered alloys and interface energies are unchecked. So these values are this method's, and aren't known to be a real contact's.", "properties": {}}, "notes": ["with one cell, the barrier is that of the arrangement found, and another search could give a different one", "every interface is clean and at 0 K; the search lets the outer 3 to 4 Å of each crystal mix, which for a reactive metal can take up most or all of the contact, as that may be only 11 Å thick", "the search is short and can miss the lowest arrangement, and the barriers have no image lowering or band bending", "the k-mesh is shifted to leave out the zone's centre, so states at a band's very edge aren't sampled; a negative barrier means that the Fermi level lies in the band, and its size is rough", "VASP supplied the band edges' small steps from the k-mesh to the true extrema, and the spin–orbit shift", "the comparison with measurements above has no II–VI crystal; in a separate one, electron barriers on ZnS, ZnTe and CdTe were nearly 0.4 eV too low"], "caution": "Some of these results are doubtful; see the notes after them.", "electron_barrier_eV": 1.83, "hole_barrier_eV": 0.57, "hse06_band_gap_eV": 2.41, "interface_energy_J_per_m2": 0.75, "interface_energy_with_no_reservoir_J_per_m2": 1.25, "values_are": "means over the cells", "cells_without_a_result": 0, "barrier_standard_error_eV": 0.56, "barrier_standard_error_is": "from the difference between a cell's two interfaces", "chemical_potentials_against_the_elements_eV": {"Be": -0.47, "Te": -0.47, "Hf": -0.35, "Au": -0.69}, "cells": [{"contact_face": "(001)", "contact_strains_percent": [-2.0, -2.0], "area_angstrom2": 80.1, "formula": "Au16Be39Hf37Te46", "electron_barrier_eV": 1.83, "hole_barrier_eV": 0.57, "interface_energy_J_per_m2": 0.75, "rough_electron_barriers_at_the_semiconductors_upper_and_lower_faces_from_the_field_in_its_middle_eV": [1.27, 2.4], "k_mesh": [4, 4, 1], "largest_force_eV_per_angstrom": 0.063, "relaxation_settled": true, "thickest_mixed_layer_angstrom": 0.4, "contact_atoms": 53, "contact_atoms_over_3.6_angstrom_from_the_semiconductors": 35, "structure_from_the_learned_potential": {"lattice_angstrom": [[4.002, 8.005, 0.0], [-8.005, 4.002, 0.0], [0.167, -3.95, 39.005]], "species": ["Au", "Au", "Au", "Au", "Au", "Au", "Au", "Au", "Hf", "Te", "Hf", "Hf", "Hf", "Hf", "Te", "Te", "Te", "Te", "Te", "Be", "Be", "Be", "Be", "Te", "Te", "Te", "Te", "Te", "Be", "Be", "Be", "Be", "Be", "Te", "Te", "Te", "Te", "Te", "Be", "Be", "Be", "Be", "Be", "Te", "Te", "Te", "Te", "Te", "Be", "Be", "Be", "Be", "Be", "Te", "Te", "Te", "Te", "Te", "Be", "Be", "Be", "Be", "Be", "Te", "Te", "Te", "Te", "Te", "Be", "Be", "Be", "Be", "Be", "Te", "Te", "Te", "Te", "Te", "Be", "Be", "Be", "Be", "Be", "Te", "Te", "Te", "Te", "Te", "Be", "Be", "Be", "Be", "Be", "Te", "Te", "Te", "Te", "Te", "Hf", "Hf", "Hf", "Hf", "Hf", "Hf", "Hf", "Hf", "Hf", "Hf", "Hf", "Hf", "Hf", "Hf", "Hf", "Hf", "Au", "Au", "Au", "Au", "Au", "Au", "Au", "Au", "Hf", "Hf", "Hf", "Hf", "Hf", "Hf", "Hf", "Hf", "Hf", "Hf", "Hf", "Hf", "Hf", "Hf", "Hf", "Hf"], "cartesian_positions_angstrom": [[-5.303, 3.016, -15.505], [-0.039, 7.863, -15.443], [-2.097, 3.968, -15.436], [-4.278, 10.1, -15.394], [-3.244, 6.695, -15.353], [-1.04, 1.035, -15.148], [1.023, 4.968, -15.072], [-6.227, 6.044, -14.787], [-4.097, 4.481, -13.509], [-1.997, 8.88, -13.51], [-4.768, 8.048, -13.406], [-0.395, 3.274, -13.37], [1.708, 7.168, -13.333], [-7.19, 3.768, -13.276], [-2.965, 2.177, -12.114], [-0.172, 5.74, -11.519], [-4.444, 10.058, -11.351], [-3.998, 6.169, -11.256], [0.328, 1.723, -11.121], [-1.834, 1.99, -9.918], [1.689, 6.002, -9.835], [-1.967, 6.067, -9.813], [-5.831, 5.987, -9.606], [-1.988, 8.09, -8.586], [-1.994, 3.983, -8.522], [1.917, 8.023, -8.498], [-5.938, 3.909, -8.504], [1.992, 4.052, -8.41], [-7.944, 3.995, -7.134], [-3.909, 8.017, -7.095], [-0.101, 8.02, -7.084], [-4.034, 3.992, -7.063], [-0.026, 4.0, -7.036], [0.001, 10.001, -5.64], [-3.991, 6.01, -5.661], [-3.993, 10.016, -5.664], [-0.009, 1.984, -5.663], [-0.008, 6.014, -5.652], [2.001, 6.004, -4.245], [-2.001, 2.001, -4.245], [-2.001, 6.004, -4.245], [-2.001, 10.006, -4.245], [-6.004, 6.004, -4.245], [2.001, 8.005, -2.83], [-2.001, 4.002, -2.83], [-2.001, 8.005, -2.83], [-6.004, 4.002, -2.83], [-6.004, 8.005, -2.83], [-4.002, 8.005, -1.415], [0.0, 0.0, -1.415], [0.0, 4.002, -1.415], [0.0, 8.005, -1.415], [-4.002, 4.002, -1.415], [-4.002, 10.006, 0.0], [0.0, 2.001, 0.0], [0.0, 6.004, 0.0], [0.0, 10.006, 0.0], [-4.002, 6.004, 0.0], [-2.001, 6.004, 1.415], [-2.001, 10.006, 1.415], [-6.004, 6.004, 1.415], [2.001, 6.004, 1.415], [-2.001, 2.001, 1.415], [-2.001, 8.005, 2.83], [-6.004, 4.002, 2.83], [-6.004, 8.005, 2.83], [2.001, 8.005, 2.83], [-2.001, 4.002, 2.83], [0.0, 4.002, 4.245], [0.0, 8.005, 4.245], [-4.002, 4.002, 4.245], [-4.002, 8.005, 4.245], [4.002, 8.005, 4.245], [0.008, 6.01, 5.669], [-0.004, 9.996, 5.666], [-4.003, 6.002, 5.66], [-4.0, 10.013, 5.666], [-0.01, 1.993, 5.669], [-6.008, 5.982, 7.06], [-2.0, 6.026, 7.062], [-2.003, 10.005, 7.072], [-2.017, 1.983, 7.08], [2.013, 6.021, 7.08], [-6.002, 7.985, 8.454], [-2.006, 4.018, 8.454], [-5.985, 3.982, 8.517], [-2.024, 8.02, 8.521], [1.998, 8.002, 8.548], [-0.002, 4.001, 9.818], [-3.966, 4.047, 9.879], [-4.047, 7.955, 9.882], [-0.044, 8.034, 9.94], [-3.965, 11.975, 9.936], [-0.196, 5.966, 11.268], [0.198, 2.03, 11.264], [-3.77, 2.11, 11.346], [-4.235, 9.895, 11.344], [-4.002, 5.995, 11.554], [-6.056, 6.898, 13.667], [-1.95, 5.1, 13.671], [-3.052, 8.067, 13.745], [-4.957, 3.928, 13.749], [1.13, 5.998, 13.801], [-1.129, 1.997, 13.798], [-3.966, 11.065, 13.911], [-0.034, 8.932, 13.909], [0.005, 3.993, 15.74], [-4.0, 6.002, 15.817], [-1.034, 6.944, 15.825], [-6.965, 5.053, 15.826], [-4.982, 8.941, 15.838], [-3.013, 3.048, 15.836], [-1.996, 9.993, 15.849], [2.006, 8.0, 15.881], [-1.986, 4.987, 17.769], [-1.001, 2.014, 17.736], [-6.009, 7.009, 17.791], [-4.988, 4.004, 17.772], [0.006, 8.975, 17.739], [0.998, 5.985, 17.726], [-3.995, 11.018, 17.721], [-2.988, 7.982, 17.795], [-0.008, 4.006, 19.712], [-6.996, 4.996, 19.696], [-3.985, 5.984, 19.71], [-2.984, 2.972, 19.718], [2.008, 7.994, 19.732], [-5.007, 9.036, 19.684], [-1.981, 10.007, 19.677], [-0.985, 6.97, 19.732], [-2.042, 4.95, 21.809], [-0.932, 1.963, 21.79], [-5.986, 7.017, 21.757], [-5.018, 3.96, 21.806], [-0.052, 8.995, 21.787], [1.056, 5.99, 21.822], [-3.921, 11.006, 21.789], [-3.029, 8.087, 21.741]]}, "structure_relaxed_in_r2scan": {"lattice_angstrom": [[4.002, 8.005, 0.0], [-8.005, 4.002, 0.0], [0.164, -3.929, 39.017]], "species": ["Au", "Au", "Au", "Au", "Au", "Au", "Au", "Au", "Hf", "Te", "Hf", "Hf", "Hf", "Hf", "Te", "Te", "Te", "Te", "Te", "Be", "Be", "Be", "Be", "Te", "Te", "Te", "Te", "Te", "Be", "Be", "Be", "Be", "Be", "Te", "Te", "Te", "Te", "Te", "Be", "Be", "Be", "Be", "Be", "Te", "Te", "Te", "Te", "Te", "Be", "Be", "Be", "Be", "Be", "Te", "Te", "Te", "Te", "Te", "Be", "Be", "Be", "Be", "Be", "Te", "Te", "Te", "Te", "Te", "Be", "Be", "Be", "Be", "Be", "Te", "Te", "Te", "Te", "Te", "Be", "Be", "Be", "Be", "Be", "Te", "Te", "Te", "Te", "Te", "Be", "Be", "Be", "Be", "Be", "Te", "Te", "Te", "Te", "Te", "Hf", "Hf", "Hf", "Hf", "Hf", "Hf", "Hf", "Hf", "Hf", "Hf", "Hf", "Hf", "Hf", "Hf", "Hf", "Hf", "Au", "Au", "Au", "Au", "Au", "Au", "Au", "Au", "Hf", "Hf", "Hf", "Hf", "Hf", "Hf", "Hf", "Hf", "Hf", "Hf", "Hf", "Hf", "Hf", "Hf", "Hf", "Hf"], "cartesian_positions_angstrom": [[-5.283, 3.047, -15.48], [0.035, 7.838, -15.473], [-2.068, 3.96, -15.446], [-4.268, 10.084, -15.392], [-3.27, 6.685, -15.374], [-1.034, 1.018, -15.049], [1.046, 4.96, -14.972], [-6.27, 6.043, -14.806], [-4.053, 4.483, -13.481], [-1.999, 8.822, -13.662], [-4.794, 7.985, -13.412], [-0.423, 3.29, -13.33], [1.646, 7.162, -13.276], [-7.153, 3.813, -13.267], [-3.037, 2.153, -12.093], [-0.188, 5.749, -11.464], [-4.41, 10.04, -11.383], [-3.99, 6.165, -11.232], [0.308, 1.739, -11.088], [-1.853, 1.982, -9.907], [1.731, 5.993, -9.838], [-1.974, 6.066, -9.776], [-5.844, 6.0, -9.619], [-1.995, 8.094, -8.554], [-2.006, 3.978, -8.51], [1.915, 8.012, -8.499], [-5.941, 3.915, -8.495], [2.002, 4.054, -8.404], [-7.947, 3.999, -7.126], [-3.914, 8.017, -7.075], [-0.091, 8.014, -7.075], [-4.036, 3.992, -7.051], [-0.024, 4.001, -7.041], [0.0, 10.0, -5.637], [-3.993, 6.009, -5.651], [-3.994, 10.02, -5.66], [-0.011, 1.986, -5.663], [-0.008, 6.009, -5.648], [2.001, 6.004, -4.245], [-2.001, 2.001, -4.245], [-2.001, 6.004, -4.245], [-2.001, 10.006, -4.245], [-6.004, 6.004, -4.245], [2.001, 8.005, -2.83], [-2.001, 4.002, -2.83], [-2.001, 8.005, -2.83], [-6.004, 4.002, -2.83], [-6.004, 8.005, -2.83], [-4.002, 8.005, -1.415], [0.0, 0.0, -1.415], [0.0, 4.002, -1.415], [0.0, 8.005, -1.415], [-4.002, 4.002, -1.415], [-4.002, 10.006, 0.0], [0.0, 2.001, 0.0], [0.0, 6.004, 0.0], [0.0, 10.006, 0.0], [-4.002, 6.004, 0.0], [-2.001, 6.004, 1.415], [-2.001, 10.006, 1.415], [-6.004, 6.004, 1.415], [2.001, 6.004, 1.415], [-2.001, 2.001, 1.415], [-2.001, 8.005, 2.83], [-6.004, 4.002, 2.83], [-6.004, 8.005, 2.83], [2.001, 8.005, 2.83], [-2.001, 4.002, 2.83], [0.0, 4.002, 4.245], [0.0, 8.005, 4.245], [-4.002, 4.002, 4.245], [-4.002, 8.005, 4.245], [4.002, 8.005, 4.245], [0.01, 6.008, 5.67], [-0.004, 9.997, 5.666], [-4.003, 6.003, 5.65], [-3.999, 10.014, 5.666], [-0.009, 1.997, 5.669], [-6.0, 5.997, 7.048], [-2.006, 6.01, 7.048], [-2.001, 10.005, 7.068], [-2.016, 1.984, 7.078], [2.017, 6.02, 7.078], [-5.994, 7.992, 8.461], [-2.009, 4.016, 8.46], [-5.977, 4.007, 8.49], [-2.03, 7.999, 8.491], [2.001, 8.004, 8.541], [0.001, 4.003, 9.826], [-3.976, 4.018, 9.881], [-4.028, 7.988, 9.888], [-0.055, 7.99, 9.911], [-3.95, 12.02, 9.911], [-0.16, 5.947, 11.273], [0.162, 2.057, 11.268], [-3.927, 2.048, 11.297], [-4.09, 9.959, 11.308], [-3.999, 5.998, 11.559], [-6.074, 6.923, 13.674], [-1.919, 5.075, 13.679], [-3.004, 8.1, 13.738], [-4.99, 3.899, 13.739], [1.094, 6.018, 13.844], [-1.077, 1.975, 13.843], [-3.998, 11.025, 13.94], [0.011, 8.977, 13.922], [0.013, 3.992, 15.796], [-4.002, 6.006, 15.796], [-1.051, 6.965, 15.843], [-6.939, 5.047, 15.85], [-4.976, 8.923, 15.855], [-3.019, 3.06, 15.849], [-1.991, 9.996, 15.884], [2.008, 8.003, 15.94], [-1.99, 4.987, 17.79], [-0.996, 2.041, 17.727], [-5.998, 7.013, 17.898], [-4.967, 4.024, 17.823], [0.008, 8.972, 17.766], [0.981, 5.97, 17.698], [-3.99, 11.016, 17.73], [-2.994, 7.956, 17.85], [-0.022, 4.022, 19.737], [-7.024, 4.991, 19.683], [-3.967, 5.972, 19.702], [-2.966, 2.977, 19.739], [2.003, 8.0, 19.76], [-5.019, 9.051, 19.68], [-1.983, 10.005, 19.669], [-0.964, 6.967, 19.735], [-2.033, 4.976, 21.881], [-0.932, 1.965, 21.835], [-5.961, 6.994, 21.745], [-5.042, 3.979, 21.797], [-0.055, 9.007, 21.801], [1.063, 5.996, 21.868], [-3.931, 10.99, 21.832], [-3.034, 8.074, 21.735]]}}], "notes_on_the_results": {"notes": ["in cell 1 the two interfaces together are rich in the semiconductor's anions, as the search could choose among a face's endings and add atoms; a real contact with fewer to draw on could have another barrier", "the search could add or remove atoms at the chemical potentials given, as if from a reservoir, and the interface energy includes what that gained; had the two crystals been their only source, with pure elements left over, the same cells would give 1.25 J/m², or less if those elements reacted in turn"]}, "run_times": ["structure search with the learned potential PET-MAD (138 atoms): 598 s on 16 vCPUs (AMD EPYC).", "r²SCAN relaxation in our DFT code (138 atoms): 376 s on 16 vCPUs (AMD EPYC).", "r²SCAN single point in our DFT code (138 atoms): 3,403 s on 16 vCPUs (AMD EPYC)."]}